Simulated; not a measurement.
{"formula": "LiAg4F5", "space_group": "I4", "property": "relaxed structure and formation energy", "method": {"name": "r²SCAN", "program": "dft", "known_error": "On oxides and halides in our tests, it missed measured formation enthalpies by 0.07 eV per atom and volumes by 1% on average. Its competing phases and elements may have used any of our builds. Put on one zero, their energies agreed within 0.13 meV per atom in nine of ten, but about one magnetic run in fifty ended in another state."}, "notes": ["A learned potential took the relaxation's first steps, and DFT finished it. No distortion of lower symmetry was looked for, except any that an order of spins or orbitals brings, so the crystal may be unstable against one.", "The hull is built from a list of measured and predicted phases of these elements, in the same method. Most of those were relaxed by a learned potential and then loosely by DFT, which in a few left the potential's cell as it was.", "In our tests the cohesive energies of 22 transition metals missed by 0.4 eV per atom on average, and a compound carries its elements' errors in proportion.", "A label such as F1 counts that element's sites, in the structure's order.", "The formation energy is relative to bcc Li, fcc Ag and F₂ molecules.", "Our list of phases has no other structure of this formula, so none was compared.", "r²SCAN puts Cu's and Ag's filled d levels too high, so such a compound's gap is typically 1 to 2 eV too narrow, and can close."], "caution": "Some of these results are doubtful; see the notes after them.", "values": {"formation_energy_eV_per_atom": -1.541, "energy_above_hull_meV_per_atom": 20, "cohesive_energy_eV_per_atom": 3.29, "band_gap_eV": 0.64, "gap_is_direct": false, "least_direct_gap_eV": 0.73, "density_g_per_cm3": 6.94, "volume_Å3_per_atom": 12.77, "magnetic_order": "none", "dimensions_of_bonding": 3, "is_polar": true, "nearest_neighbours_Å": {"Li–F": 1.98, "Ag–F": 2.36}, "neighbours": {"Li": "6 F (1 at 1.98, 4 at 1.99 and 1 at 2.70 Å) [LiF₆ octahedron, uneven bonds, angles 84 to 96°]", "Ag": "6 F at 2.36 to 2.84 Å and 5 Ag (1 at 2.76 and 4 at 3.05 Å) [2 more F at 3.39 to 3.44 Å]", "F1": "2 Li at 1.98 and 2.70 Å and 4 Ag at 2.40 Å", "F2": "1 Li at 1.99 Å and 5 Ag at 2.36 to 2.84 Å"}, "shortest_distances_of_other_pairs_Å": {"Li–Ag": 3.24}, "lowest_mixture_of_other_formulas": [{"formula": "AgF", "space_group": "P6_3/mmc", "share_of_atoms": 0.8, "formation_energy_eV_per_atom": -1.159, "structure_is_from": "our own calculations"}, {"formula": "LiF", "space_group": "Fm-3m", "share_of_atoms": 0.2, "formation_energy_eV_per_atom": -3.171, "structure_is_from": "the Materials Project"}], "energy_above_that_mixture_meV_per_atom": 20}, "structure": {"cell": {"a": 7.391, "c": 4.676}, "sites": [["Li", "2a", 0, 0, 0], ["Ag", "8c", 0.0498, 0.32, 0.5333], ["F", "2a", 0, 0, 0.5775], ["F", "8c", 0.1355, 0.2314, 0.0414]], "relaxed_in": "r²SCAN", "before_relaxation": {"source": "a calculated one from the Alexandria database", "space_group": "I4", "cell": {"a": 7.483, "c": 4.892}, "sites": [["Li", "2a", 0, 0, 0], ["Ag", "8c", 0.0517, 0.3206, 0.5382], ["F", "2a", 0, 0, 0.5937], ["F", "8c", 0.1352, 0.2346, 0.0503]]}}, "notes_on_the_results": {"notes": ["With a gap as narrow as this crystal's, r²SCAN can put the wrong valley lowest, as it does in Ge.", "Through its 6 F, Li shares edges with 12 Ag, and corners with 2 Li (Li–F–Li 180°) and 4 Ag. Through its 6 F, Ag shares edges with 3 Li and 9 Ag, and corners with 1 Li and 5 Ag (Ag–F–Ag 137 to 170°).", "The AgF in the mixture lies 20 meV per atom below a measured form, which is in space group Fm-3m (COD 9008598).", "The relaxed crystal is itself among the listed phases, one from Alexandria.", "No lower state came from starting with parallel or opposed spins.", "The band gap is indirect, from the zone-boundary point k = (0.5, 0, 0.5) to Γ. The least direct gap lies at Γ. Here k is in the reciprocal axes of the conventional cell."]}, "run_times": {"relaxation_and_ground_state": ["The learned potential PET-MAD, first guess at the structure, which DFT may not use (10 atoms): 11 s on 4 vCPUs (AMD EPYC).", "r²SCAN single point, 4 runs (10 atoms): from 6 s (96 k-points, light settings) to 20 s (96 k-points, spin-polarised, light settings) on 4 vCPUs, summing to 54 s.", "r²SCAN single point (10 atoms, 360 k-points): 5 s on 16 vCPUs (AMD EPYC).", "r²SCAN relaxation (10 atoms, 160 k-points, 8 steps): 12 s on 16 vCPUs (Intel Xeon).", "r²SCAN single point with band energies, 2 runs (10 atoms, 180 k-points): 21 s (bands at 126 k-points) and 21 s (bands at 58 k-points) on 4 vCPUs (Intel Xeon).", "Together these used 12 vCPU-minutes."]}}